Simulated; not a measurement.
{"material": "amorphous SiO₂/largely crystalline HfO₂ with an oxide layer of 50% Mg and 50% Th", "family": "dipole layers between amorphous silica and largely crystalline hafnia", "design": {"dopant": "Th", "codopant": "Mg", "share": 50}, "added_cations_1e14_per_cm2": {"Mg": 3.63, "Th": 3.63}, "method": "Learned potentials made this structure. NEP89 quenched the two films, and PET-MAD relaxed them, and then, with every mass set to 25 u, melted the middle of the stack at 5000 K, held it at 3200 K for 4.5 ps, cooled it to 1400 K in 9 ps and then to 100 K, and relaxed it. r²SCAN at 500 eV (PAW, Γ point, dipole correction) then relaxed it for up to 12 steps, towards 0.12 eV/Å. Atoms tagged 0 stayed where the potentials put them, and those tagged 2 moved as one body. The undoped stacks' and crystalline oxides' values were calculated beforehand in the DFT code, with the same PAW files. A threshold shift is the vacuum step of a blank, which is the same stack with a layer of HfO₂, less this stack's.", "check_against_measurements": "This method missed its check: for six elements, differences between mean shifts were 0.32 V off, where 0.25 was allowed and predicting no change gives 0.44. That supports a large change's direction, and not its size. The other quantities are unchecked. No measured shift was compared for Th.", "limits": "There is no silicon channel, gate metal or fixed charge, and the layer was put at the interface by hand. The potentials have no explicit long-range electrostatics. PET-MAD's energies favour large dipoles more than r²SCAN's do, so it probably exaggerates differences between layers. The slab's free faces can set its gap. The melt's height is fixed by an assumed volume for each oxide, which the added thickness mostly repeats.", "note": "This is one small glass. Its step scatters from glass to glass by 0.6 to 1.2 V, depending on the layer, so only the mean of many is a prediction. A state's shares are as the DFT code divides it among the atoms, and another division would give other shares.", "zero_of_the_shifts": "The blank only adds HfO₂ to HfO₂, which should shift nothing, yet its vacuum step lies 0.26 ± 0.05 V from that of the stack with no layer, for an unknown cause. So the zero of these shifts is unsure by about that much, and those from the blank were mostly more negative than the measured ones.", "threshold_shift_of_all_cells_V": {"mean": -0.279, "standard_error": 0.066, "cells": 128, "mean_from_the_stack_with_no_layer": -0.014}, "r2SCAN": {"vacuum_step_hafnia_less_silica_eV": -1.217, "slab_gap_eV": 4.136, "highest_filled_state_shares": {"O": 0.93, "Si": 0.0, "Hf": 0.03, "Th": 0.02, "Mg": 0.01}, "lowest_empty_state_shares": {"O": 0.47, "Si": 0.01, "Hf": 0.47, "Th": 0.04, "Mg": 0.01}, "threshold_shift_V": -0.276, "largest_force_left_eV_per_angstrom": 0.092, "dopants": {"Mg": {"effective_coordination_number": 3.69, "oxygen_bond_angstrom": 2.0, "share_of_its_oxygens_on_Si": 0.57, "share_of_its_oxygens_on_Hf": 0.43}, "Th": {"effective_coordination_number": 6.13, "oxygen_bond_angstrom": 2.365, "share_of_its_oxygens_on_Si": 0.27, "share_of_its_oxygens_on_Hf": 0.68}}, "Si_O_Si_bridges": 42, "oxygens_on_one_Si": 12, "O_O_bonds": 0}, "HSE06_on_that_structure": {"vacuum_step_hafnia_less_silica_eV": -1.337, "slab_gap_eV": 5.142}, "structure_from_the_learned_potentials": {"cell_angstrom": [10.5, 10.5, 29.0], "elements": "O Si Si O O Si Si O O Si O O Si O O O O O Si O O O O O O O O O Si O O Si O O O Si Si O O O Si O O O Si O O Si O O Si Si Si O Si O O O O Si O O Si Si Si O Si Si O O O O Hf Hf O Hf Hf O O O Hf Hf O O O O O O O O O O Hf O O O Hf Hf Hf O O O O O O Hf O Hf O O O O O O O O O Hf Hf Hf O O O Hf O O O Hf O O Hf Hf Hf O O Hf O O Hf O O Hf O Hf Th O O Mg O O O O O Mg O O O Th Mg O Mg Th O Th", "tags": "10001011111010010011000010101010111011110000100001011100011010100010011012111211221212221212222112122111222112121122222121111112121121222211112211111111111111111111", "positions_angstrom": [[10.242, 0.01, 10.096], [2.773, 7.508, 6.156], [5.548, 6.995, 6.96], [3.584, 1.217, 7.901], [2.978, 1.771, 10.433], [3.217, 6.475, 8.666], [0.141, 4.868, 10.549], [2.695, 3.35, 12.642], [4.639, 10.217, 9.867], [6.088, 10.018, 10.607], [8.238, 2.391, 9.527], [2.497, 7.604, 7.756], [0.879, 8.177, 16.224], [8.548, 8.969, 5.998], [0.393, 4.509, 6.735], [10.384, 9.447, 12.75], [6.854, 7.806, 7.472], [10.115, 5.268, 9.098], [4.119, 1.191, 9.431], [6.163, 8.515, 11.23], [9.142, 8.653, 8.569], [6.147, 5.694, 6.199], [2.276, 0.732, 5.769], [8.913, 0.657, 7.535], [1.363, 3.828, 10.476], [10.33, 0.14, 5.391], [0.854, 1.238, 12.164], [8.212, 4.478, 7.442], [10.2, 0.192, 11.724], [4.796, 1.503, 5.619], [9.365, 4.124, 11.253], [2.027, 4.667, 6.689], [2.909, 6.72, 10.213], [8.736, 0.762, 12.053], [5.406, 2.142, 9.784], [0.05, 9.358, 8.989], [5.43, 3.76, 9.642], [4.531, 8.91, 13.376], [6.139, 0.477, 11.927], [2.215, 8.11, 12.282], [6.69, 4.342, 6.899], [7.545, 0.778, 5.275], [4.416, 7.71, 6.004], [2.776, 3.269, 6.279], [7.345, 1.295, 12.617], [5.593, 3.934, 8.041], [2.401, 5.958, 5.721], [9.656, 5.201, 7.55], [9.346, 6.672, 6.939], [7.326, 2.845, 12.136], [8.824, 0.057, 6.003], [2.795, 3.292, 11.03], [1.636, 7.4, 10.984], [0.902, 8.308, 9.877], [1.202, 10.078, 6.096], [2.55, 5.073, 8.177], [4.798, 6.534, 8.32], [0.595, 6.174, 11.39], [4.055, 4.186, 10.401], [6.364, 1.635, 6.032], [6.774, 4.428, 10.27], [6.475, 1.238, 7.614], [7.968, 3.439, 10.77], [3.366, 1.736, 6.386], [7.773, 1.135, 8.598], [0.888, 9.844, 7.687], [5.954, 8.224, 12.833], [8.456, 7.984, 7.264], [6.737, 3.186, 5.787], [5.806, 6.648, 13.198], [7.296, 10.43, 9.612], [1.851, 8.677, 5.503], [6.137, 0.622, 18.538], [4.605, 2.168, 23.299], [7.267, 1.281, 14.216], [8.177, 3.766, 19.57], [8.975, 6.403, 16.997], [2.854, 1.02, 23.723], [9.343, 1.739, 16.838], [1.119, 9.162, 17.603], [2.852, 10.085, 22.196], [6.357, 10.084, 22.194], [5.452, 7.908, 15.778], [4.604, 3.421, 21.717], [7.166, 8.899, 13.703], [6.357, 8.711, 23.664], [9.855, 8.71, 23.675], [8.116, 8.673, 21.713], [8.459, 4.498, 17.71], [2.852, 6.272, 23.724], [3.585, 5.924, 14.913], [4.605, 0.696, 21.908], [9.852, 4.83, 22.2], [8.104, 5.949, 21.904], [6.356, 1.019, 23.722], [2.683, 4.303, 20.041], [7.933, 8.378, 19.451], [4.604, 7.418, 23.296], [2.567, 5.209, 16.49], [1.096, 8.672, 21.713], [8.107, 3.423, 21.716], [10.061, 9.798, 20.024], [1.258, 1.475, 18.154], [4.208, 1.612, 18.614], [1.104, 0.7, 21.907], [2.851, 4.832, 22.203], [4.603, 5.946, 21.91], [1.075, 8.24, 19.61], [6.504, 4.753, 20.104], [6.356, 3.46, 23.67], [1.013, 6.614, 16.713], [8.107, 0.699, 21.904], [1.084, 1.254, 14.815], [9.816, 7.355, 19.044], [1.103, 3.421, 21.72], [2.85, 8.712, 23.664], [6.354, 6.271, 23.723], [8.107, 2.166, 23.298], [6.354, 4.833, 22.199], [0.626, 2.573, 16.207], [4.606, 8.671, 21.713], [6.351, 1.234, 16.64], [8.023, 10.148, 18.306], [2.919, 0.17, 17.984], [1.868, 8.486, 14.996], [9.649, 2.194, 19.619], [2.811, 7.256, 19.413], [8.106, 7.418, 23.295], [6.301, 9.873, 20.14], [9.85, 3.458, 23.674], [9.803, 0.611, 18.487], [0.921, 3.421, 19.546], [1.101, 7.42, 23.297], [7.763, 5.722, 15.503], [9.851, 6.267, 23.725], [9.855, 10.08, 22.198], [9.854, 1.015, 23.725], [1.102, 5.947, 21.909], [4.545, 8.294, 19.67], [9.983, 4.688, 20.082], [9.796, 8.174, 15.764], [5.739, 6.09, 15.108], [2.854, 3.461, 23.675], [1.104, 2.166, 23.302], [2.328, 10.406, 13.604], [4.116, 1.138, 13.961], [6.227, 7.354, 19.754], [3.954, 3.11, 14.239], [9.943, 3.43, 14.818], [7.648, 7.523, 17.65], [6.777, 2.386, 19.15], [4.236, 5.031, 17.469], [2.367, 3.52, 15.463], [0.817, 2.797, 13.355], [5.698, 3.934, 14.987], [1.098, 4.081, 17.659], [2.704, 9.802, 19.913], [5.462, 10.122, 15.277], [9.075, 8.819, 14.017], [4.742, 9.562, 18.074], [3.177, 7.43, 13.809], [7.69, 3.102, 15.646], [3.288, 10.464, 16.083], [4.7, 3.788, 19.231]]}, "structure_after_r2SCAN": {"cell_angstrom": [10.5, 10.5, 29.0], "elements": "O Si Si O O Si Si O O Si O O Si O O O O O Si O O O O O O O O O Si O O Si O O O Si Si O O O Si O O O Si O O Si O O Si Si Si O Si O O O O Si O O Si Si Si O Si Si O O O O Hf Hf O Hf Hf O O O Hf Hf O O O O O O O O O O Hf O O O Hf Hf Hf O O O O O O Hf O Hf O O O O O O O O O Hf Hf Hf O O O Hf O O O Hf O O Hf Hf Hf O O Hf O O Hf O O Hf O Hf Th O O Mg O O O O O Mg O O O Th Mg O Mg Th O Th", "tags": "10001011111010010011000010101010111011110000100001011100011010100010011012111211221212221212222112122111222112121122222121111112121121222211112211111111111111111111", "positions_angstrom": [[10.28, 0.042, 10.049], [2.773, 7.508, 6.156], [5.548, 6.995, 6.96], [3.584, 1.217, 7.901], [2.976, 1.756, 10.401], [3.217, 6.475, 8.666], [0.115, 4.849, 10.554], [2.755, 3.295, 12.624], [4.651, 10.2, 9.838], [6.109, 9.949, 10.546], [8.218, 2.398, 9.517], [2.497, 7.604, 7.756], [0.902, 8.044, 16.108], [8.548, 8.969, 5.998], [0.393, 4.509, 6.735], [10.338, 9.401, 12.64], [6.854, 7.806, 7.472], [10.115, 5.268, 9.098], [4.135, 1.183, 9.422], [6.18, 8.418, 11.092], [9.142, 8.653, 8.569], [6.147, 5.694, 6.199], [2.276, 0.732, 5.769], [8.913, 0.657, 7.535], [1.336, 3.801, 10.52], [10.33, 0.14, 5.391], [0.935, 1.166, 12.141], [8.212, 4.478, 7.442], [10.235, 0.188, 11.676], [4.796, 1.503, 5.619], [9.325, 4.125, 11.249], [2.027, 4.667, 6.689], [2.896, 6.701, 10.21], [8.817, 0.888, 11.943], [5.412, 2.138, 9.789], [0.05, 9.358, 8.989], [5.421, 3.757, 9.638], [4.595, 8.742, 13.255], [6.208, 0.375, 11.881], [2.208, 8.081, 12.263], [6.69, 4.342, 6.899], [7.545, 0.778, 5.275], [4.416, 7.71, 6.004], [2.776, 3.269, 6.279], [7.386, 1.252, 12.54], [5.593, 3.934, 8.041], [2.401, 5.958, 5.721], [9.656, 5.201, 7.55], [9.346, 6.672, 6.939], [7.257, 2.815, 12.111], [8.824, 0.057, 6.003], [2.796, 3.267, 11.014], [1.616, 7.379, 10.97], [0.892, 8.296, 9.869], [1.202, 10.078, 6.096], [2.55, 5.073, 8.177], [4.798, 6.534, 8.32], [0.572, 6.162, 11.385], [4.033, 4.175, 10.372], [6.364, 1.635, 6.032], [6.756, 4.438, 10.266], [6.475, 1.238, 7.614], [7.934, 3.435, 10.768], [3.366, 1.736, 6.386], [7.773, 1.135, 8.598], [0.888, 9.844, 7.687], [6.008, 8.062, 12.689], [8.456, 7.984, 7.264], [6.737, 3.186, 5.787], [5.904, 6.482, 13.043], [7.316, 10.4, 9.571], [1.851, 8.677, 5.503], [6.258, 0.404, 18.384], [4.705, 1.901, 23.154], [7.358, 1.146, 14.131], [8.293, 3.519, 19.43], [9.086, 6.198, 16.863], [2.954, 0.752, 23.579], [9.452, 1.548, 16.714], [1.111, 9.055, 17.475], [2.952, 9.818, 22.051], [6.457, 9.816, 22.05], [5.566, 7.746, 15.629], [4.704, 3.154, 21.573], [7.228, 8.752, 13.534], [6.456, 8.444, 23.52], [9.955, 8.443, 23.531], [8.215, 8.406, 21.568], [8.558, 4.286, 17.575], [2.952, 6.005, 23.58], [3.664, 5.815, 14.846], [4.704, 0.429, 21.764], [9.952, 4.563, 22.056], [8.204, 5.681, 21.76], [6.455, 0.752, 23.578], [2.787, 4.073, 19.918], [8.031, 8.162, 19.304], [4.704, 7.151, 23.151], [2.67, 5.093, 16.43], [1.196, 8.405, 21.568], [8.207, 3.156, 21.571], [10.15, 9.577, 19.89], [1.387, 1.336, 18.042], [4.312, 1.406, 18.477], [1.203, 0.432, 21.762], [2.951, 4.564, 22.058], [4.703, 5.678, 21.765], [1.162, 8.031, 19.46], [6.62, 4.517, 19.968], [6.456, 3.193, 23.526], [1.071, 6.49, 16.604], [8.206, 0.432, 21.759], [1.192, 1.16, 14.76], [9.91, 7.131, 18.926], [1.203, 3.154, 21.575], [2.95, 8.444, 23.519], [6.454, 6.003, 23.578], [8.206, 1.899, 23.153], [6.454, 4.565, 22.055], [0.713, 2.466, 16.138], [4.705, 8.404, 21.568], [6.45, 1.046, 16.509], [8.139, 9.936, 18.163], [3.027, -0.014, 17.846], [1.896, 8.38, 14.901], [9.746, 1.944, 19.456], [2.903, 7.076, 19.185], [8.206, 7.151, 23.151], [6.399, 9.645, 19.995], [9.95, 3.191, 23.529], [9.94, 0.368, 18.306], [1.029, 3.184, 19.412], [1.201, 7.152, 23.152], [7.852, 5.54, 15.38], [9.951, 6.0, 23.58], [9.954, 9.813, 22.053], [9.954, 0.748, 23.58], [1.202, 5.68, 21.764], [4.65, 8.096, 19.501], [10.077, 4.435, 19.957], [9.829, 8.015, 15.637], [5.838, 5.94, 14.965], [2.954, 3.194, 23.53], [1.203, 1.898, 23.157], [2.4, 10.313, 13.532], [4.23, 1.008, 13.856], [6.312, 7.142, 19.591], [4.046, 2.968, 14.188], [10.042, 3.344, 14.759], [7.758, 7.311, 17.52], [6.864, 2.186, 18.969], [4.336, 4.862, 17.394], [2.48, 3.4, 15.421], [0.904, 2.73, 13.324], [5.772, 3.786, 14.926], [1.167, 3.97, 17.576], [2.8, 9.59, 19.773], [5.572, 9.977, 15.111], [9.116, 8.623, 13.889], [4.84, 9.379, 17.923], [3.213, 7.317, 13.752], [7.778, 2.949, 15.575], [3.391, 10.293, 15.948], [4.803, 3.555, 19.111]]}, "run_times": ["melt and quench of 2 cells with the learned potential PET-MAD, 64 runs (164 atoms): 2,047 to 6,307 s each on 4 vCPUs (AMD EPYC, Intel Xeon).", "r²SCAN relaxation, 128 runs (164 atoms): 174 to 1,179 s each on 16 vCPUs (AMD EPYC, Intel Xeon).", "HSE06 single point, 4 runs (164 atoms): 700 to 747 s each on 16 vCPUs (AMD EPYC)."]}